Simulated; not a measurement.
{"formula": "As2TeSe2", "space_group": "R3m", "property": "spin–orbit splittings at the band edges", "method": {"name": "r²SCAN with spin–orbit coupling", "program": "dft", "known_error": "In our tests on 11 semiconductors with no atom heavier than tellurium, r²SCAN's split-off energies were typically 5% under the measured ones (in Carrier and Wei, arXiv:cond-mat/0403409), while its gaps are usually too narrow, and its spin splittings have had only one test against measurement (Sakano et al., arXiv:1205.3005)."}, "notes": ["The bands, and so the gap, were made self-consistent with spin–orbit coupling, with no atom moved.", "Coordinates of k are in the reciprocal axes of the conventional cell.", "The remaining notes are on the crystal's structure and ground state.", "Without spin–orbit coupling, a narrow gap in r²SCAN+rVV10 of a compound of Sb, Te, Hg or Tl can be too wide as well as too narrow.", "With spin–orbit coupling a gap in r²SCAN+rVV10 is usually too narrow, so it needn't be nearer the real one than the gap without."], "structure": {"cell": {"a": 3.866, "c": 28.67}, "sites": [["As", "3a", 0, 0, 0], ["As", "3a", 0, 0, 0.214], ["Te", "3a", 0, 0, 0.3909], ["Se", "3a", 0, 0, 0.6059], ["Se", "3a", 0, 0, 0.8313]], "relaxed_in": "r²SCAN+rVV10", "starting_structure": "a calculated one from the Alexandria database"}, "values": {"r²SCAN_gap_without_the_coupling_eV": 0.66, "r²SCAN_gap_with_the_coupling_eV": 0.5, "valence_top_at": "near k = (0, 0.17, 1.47)", "conduction_bottom_at": "near k = (0.01, 0, 0.01)", "valence_spin_splitting_meV": 20, "conduction_spin_splitting_meV": 59, "conduction_spin_splitting_coefficient_α_eV_Å": 1.8}, "measured": ["Measured on As2Se2Te (amorphous): optical gap 1.01 eV (optical absorption edge)."], "ground_state": {"method": "r²SCAN+rVV10", "program": "dft", "energy_above_hull_meV_per_atom": 21, "magnetic_order": "none"}, "notes_on_the_results": {"notes": ["Without the coupling, neither edge is a threefold level that lies clear of the other bands, so no split-off energy is given.", "Spins at the valence edge: the band's two branches lie 20 meV apart. The edge is a valley away from the k-points at which time reversal makes them meet, so it has no linear coefficient.", "Spins at the conduction edge: the band's two branches lie 59 meV apart. The edge lies 0.017 Å⁻¹ from Γ, where time reversal makes them meet, and 17 meV lower than the band there. Near Γ they part by 2αk, with a linear coefficient α of 1.75 eV Å across [0 0 1] and next to nothing along it. The spins circle round the point at right angles to k, in Rashba's pattern. Their component along any one axis makes up at most 50% of their squared length, with each direction of k weighted by its splitting squared. By the same measure, Rashba's pattern makes up 100%."]}, "run_times": {"this_property": ["r²SCAN single point, 2 runs (5 atoms): 7 s (100 k-points) and 11 s (432 k-points) on 4 vCPUs (AMD EPYC).", "r²SCAN single point with band energies, 3 runs (5 atoms, 242 k-points): from 8 s (bands at 12 k-points) to 17 s (bands at 105 k-points) on 4 vCPUs (AMD EPYC), summing to 35 s.", "r²SCAN+SOC single point with band energies (5 atoms, 121 k-points, with a search for the band edges over many further k-points): 14 s on 16 vCPUs (AMD EPYC).", "Together these used 7.3 vCPU-minutes."]}}